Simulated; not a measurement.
{"formula": "Rb2XeF8", "space_group": "Imm2", "property": "electric field gradients and quadrupole couplings", "method": {"name": "r²SCAN", "program": "dft", "known_error": "In our tests on 74 crystals, 83 quadrupole couplings of various elements lay typically 10% from the measured ones, and within 25% four times in five, though small ones can be far off."}, "notes": ["The gradients are for atoms at rest. Vzz is the tensor's principal value of largest size. A coupling is the size of eQVzz/h, for the isotope's tabulated quadrupole moment Q (Stone, IAEA, INDC(NDS)-0833, 2021). A site's number counts its element's sites in the structure's order.", "Spin–orbit coupling is left out, which can move the gradients at and beside Xe. In our tests it moved some heavy elements' by next to nothing, and Bi's in Bi₂Se₃ by over half.", "The remaining notes are on the crystal's structure and ground state.", "The gap of a halide in r²SCAN is typically 25 to 35% too narrow, by our tests.", "With spin–orbit coupling a gap in r²SCAN is usually too narrow, so it needn't be nearer the real one than the gap without."], "values": {"sites": {"Rb": {"Vzz_1e21_V_per_m2": -6.48, "asymmetry": 0.55, "Vzz_axis": "at 31° to its shortest bond (to F)", "isotope": "87Rb", "quadrupole_coupling_size_MHz": 20.9, "highest_NQR_line_MHz": 11.0}, "Xe": {"Vzz_1e21_V_per_m2": -4.99, "asymmetry": 0.71, "isotope": "131Xe", "quadrupole_coupling_size_MHz": 13.7, "highest_NQR_line_MHz": 7.43}, "F1": {"Vzz_1e21_V_per_m2": 19.3, "asymmetry": 0.09}, "F2": {"Vzz_1e21_V_per_m2": 18.9, "asymmetry": 0.05}, "F3": {"Vzz_1e21_V_per_m2": 19.0, "asymmetry": 0.12}}}, "structure": {"cell": {"a": 6.086, "b": 12.268, "c": 5.153}, "sites": [["Rb", "4d", 0, 0.3201, 0], ["Xe", "2a", 0, 0, 0.1249], ["F", "4c", 0.2725, 0, 0.3462], ["F", "4d", 0, 0.1434, 0.3381], ["F", "8e", 0.2036, 0.1013, 0.9203]], "relaxed_in": "r²SCAN", "starting_structure": "a guess, made by putting other elements into another crystal's structure, and relaxing or resizing it with learned potentials"}, "ground_state": {"method": "r²SCAN", "program": "dft", "energy_above_hull_meV_per_atom": 0, "magnetic_order": "none"}, "run_times": {"this_property": ["r²SCAN single point with electric field gradients (11 atoms, 240 k-points): 28 s on 4 vCPUs (Intel Xeon)."]}}